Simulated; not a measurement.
{"formula": "Zn2P2O7", "space_group": "C2/m", "property": "surface energy and band edges", "of": {"face": "(1 1 0)", "termination": "2 O, with Zn at 0.35 Å beneath it as cut"}, "method": {"name": "r²SCAN on a slab, with HSE06 for the band edges that are marked so", "program": "dft", "known_error": "In our tests on ten faces, ionisation energies were on average 0.4 eV off in HSE06 and 0.8 in r²SCAN, and up to 1.1 and 1.7 too low (MgO), and seven faces' affinities 0.3 and 0.4 eV off on average, and up to 0.9 and 1.2; the surface energy is untested."}, "notes": ["The band edges are the crystal's own, and leave out the face's states in the gap.", "The cut breaks 17.0 Zn–O (2.06 to 2.31 Å) bonds per nm², for the two new faces together.", "The slab is bare and stoichiometric. A learned potential (PET-OMat) chose its cut and starting positions, from which r²SCAN relaxed it, with its middle held. A reconstruction may have been missed.", "The remaining notes are on the crystal's structure and ground state.", "A real form can lie above another if it is made at high pressure or temperature. DFT can also misrank two forms, as r²SCAN puts rutile above anatase, and hcp Co above bcc.", "The gap in r²SCAN is typically 20 to 30% too narrow, by our tests."], "values": {"surface_energy_J_per_m2": 0.45, "ionisation_energy_eV": 7.68, "electron_affinity_eV": 3.12, "ionisation_energy_hse06_eV": 8.6, "electron_affinity_hse06_eV": 2.66, "gap_at_face_eV": 4.3, "empty_surface_states_below_conduction_bottom_eV": 0.25, "tensile_surface_stress_averaged_over_directions_N_per_m": 2.2, "outer_atoms_move_out_from_slab_middle_A": {"O": {"least": -0.15, "greatest": 0.07}}}, "structure": {"cell": {"a": 6.564, "b": 8.264, "c": 4.512, "beta": 104.86}, "sites": [["Zn", "4g", 0, 0.3094, 0], ["P", "4i", 0.2157, 0, 0.4071], ["O", "2c", 0, 0, 0.5], ["O", "4i", 0.382, 0, 0.7136], ["O", "8j", 0.2224, 0.153, 0.222]], "relaxed_in": "r²SCAN", "starting_structure": "a calculated one from the Materials Project", "slab": {"atoms": 44, "thickness_A": 20.1, "surface_cell": {"a": 4.51, "b": 5.28, "gamma": 80.8}}}, "ground_state": {"method": "r²SCAN", "program": "dft", "energy_above_hull_meV_per_atom": 10, "magnetic_order": "none"}, "notes_on_the_results": {"notes": ["The remaining notes are on the crystal's structure and ground state.", "The crystal lies 10 meV per atom above another structure of this formula, one from the Materials Project in space group Pbcm.", "Another structure of this formula, a measured one (COD 2310787) in space group C2/c, lies 7 meV per atom below the crystal."]}, "run_times": {"this_property": ["The learned potential PET-OMat, first guess at the structure, which DFT may not use (11 atoms): 10 s on 4 vCPUs (AMD EPYC).", "The learned potential PET-OMat, screening and relaxations of candidate slabs, 3 runs (at most 128 atoms): from 75 s (1 face) to 7.5 min (14 faces) on 16 vCPUs (Intel Xeon), summing to 11 min.", "r²SCAN relaxation in a fixed cell, 6 runs (cell with vacuum): from 15 s (44 atoms, 16 k-points, 5 steps) to 30 s (55 atoms, 12 k-points, 6 steps) on 16 vCPUs (AMD EPYC), summing to 2.1 min.", "r²SCAN single point, 6 runs (cell with vacuum): from 10 s (33 atoms, 16 k-points) to 38 s (55 atoms, 20 k-points) on 16 vCPUs, summing to 2.0 min.", "r²SCAN single point, 6 runs: from 9 s (11 atoms, 100 k-points) to 21 s (33 atoms, 6 k-points, cell with vacuum) on 4 vCPUs (AMD EPYC), summing to 87 s.", "r²SCAN single point with band energies, 3 runs (cell with vacuum): from 42 s (44 atoms, 20 k-points, bands at 38 k-points) to 57 s (55 atoms, 20 k-points, bands at 29 k-points) on 16 vCPUs (AMD EPYC), summing to 2.4 min.", "r²SCAN single point with band energies, 2 runs (11 atoms, bands at 1 k-point): 7 s (48 k-points) and 7 s (75 k-points) on 4 vCPUs (AMD EPYC).", "HSE06 single point with band energies (11 atoms, 48 k-points, bands at 1 k-point): 10 s on 16 vCPUs (AMD EPYC).", "HSE06 single point, 3 runs (33 atoms, cell with vacuum): from 2.6 min to 4.8 min (both of those: 6 k-points) on 16 vCPUs (AMD EPYC), summing to 10 min.", "Together these used 7.7 vCPU-hours.", "These runs were for 3 cuts of its faces together."]}}